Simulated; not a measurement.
{"material": "amorphous Ta₀.₈Ti₀.₂O₂.₄ on GaN", "family": "amorphous insulators on GaN and silicon carbide", "design": {"channel": "GaN", "host": "Ta", "guest": "Ti", "share": 0.2, "nitrogen": 0}, "what": "one periodic stack of amorphous Ta₀.₈Ti₀.₂O₂.₄ and GaN(0001), with two interfaces", "formula": "Ga120Ta24Ti6H18N120O81", "method": "Quenched from the melt with the learned potential PET-MAD, and partly relaxed in r²SCAN with the channel's inner planes held. The barriers use this stack's line-up, HSE06 edges for the channel, and dielectric-dependent PBE0 edges for the vibrating glass. The channel is two mirrored halves, whose backs are capped with hydrogen and face each other across a gap.", "check_against_measurements": {"summary": "Barriers for holes were compared with 18 photoemission values from three groups, mostly of simple oxides on GaN. A change of insulator within one group's values was 0.63 eV off, against 1.03 eV for predicting no change, but among the metal oxides alone it was hardly better than predicting no change. Barriers for electrons failed the same check (1.6 eV off, no better than no change), and oxynitrides, the interface's own dipole and the other properties are unchecked.", "properties": {"barrier for holes": {"bar": "missed, with an error in a change of 0.63 eV, where 0.5 was allowed and predicting no change gives 1.03", "least_change_taken_as_resolved": "0.65 eV"}}, "failed": {"barrier for electrons": "an error in a change of 1.63 eV, against a bar of 0.50 and 1.60 for predicting no change"}}, "known_limit": "Against 12 measured cases on GaN and SiC, ten of this method's conduction edges were within about 0.8 eV, as often high as low. MgO's was about 3 eV too low, and that of an oxide of Al and Ti 1.5 eV too high. So a change in the barrier for electrons between insulators was no better than predicting none.", "caveats": ["By our own rule, a cell is partly crystallised if its cations' strongest Bragg peak is over half a perfect crystal's. Glassy ones have 0.15 to 0.4 of it, and some lie between.", "The hybrid's gaps of these glasses can miss those of real films by about 2 eV either way. Silica's is 9.9 eV against a measured 8.9 (Afanas'ev and Stesmans, 2000), and MgO's barriers on GaN are 2.3 eV for holes and 0.1 for electrons, against a measured 1.2 and 2.8 (Supardan and colleagues, 2019)."], "against_photoemission": "This very pair wasn't compared. In the check's Ta₂O₅ on GaN, the insulator's conduction edge over the channel's valence edge is 0.78 eV above one group's measured value, and the barrier for holes is 0.44 eV above one group's measured value. This design may miss by another amount.", "quench_ps": 13.8, "partly_crystallised": false, "strongest_bragg_peak_of_the_cations": 0.357, "barriers_ev": {"electrons": 0.971, "holes": 1.315}, "r2scan_gap_at_one_k_point_ev": 2.104, "largest_force_left_ev_angstrom": 0.263, "structure_from_learned_potential": {"lattice_angstrom": [[9.567, 5.524, 0.0], [-9.567, 5.524, 0.0], [0.0, 0.0, 46.963]], "sites_fractional": [["Ga", 0.0008, 0.5044, 0.5945], ["Ga", 0.1654, 0.8361, 0.5977], ["Ga", 0.9993, 0.0054, 0.5989], ["Ga", 0.17, 0.3415, 0.5978], ["Ga", 0.3362, 0.673, 0.5991], ["Ga", 0.3373, 0.1724, 0.5979], ["Ga", 0.5018, 0.5034, 0.5977], ["Ga", 0.6684, 0.8422, 0.598], ["Ga", 0.4981, 0.0036, 0.5974], ["Ga", 0.6674, 0.3388, 0.5968], ["Ga", 0.8358, 0.6698, 0.5979], ["Ga", 0.8362, 0.1734, 0.5972], ["N", 0.1694, 0.6714, 0.5836], ["N", 0.3301, 0.0026, 0.5837], ["N", 0.1676, 0.1722, 0.5855], ["N", 0.336, 0.5071, 0.5846], ["N", 0.5013, 0.8376, 0.5839], ["N", 0.501, 0.3377, 0.5825], ["N", 0.67, 0.674, 0.5853], ["N", 0.8352, 0.0068, 0.5837], ["N", 0.6675, 0.1697, 0.5846], ["N", 0.8339, 0.504, 0.5828], ["N", 0.0009, 0.8396, 0.5845], ["N", 0.0022, 0.3373, 0.5831], ["Ga", 0.168, 0.6679, 0.5422], ["Ga", 0.3327, 0.0004, 0.5424], ["Ga", 0.1669, 0.1672, 0.543], ["Ga", 0.3339, 0.5013, 0.5427], ["Ga", 0.5001, 0.8336, 0.5425], ["Ga", 0.4999, 0.3337, 0.5419], ["Ga", 0.6672, 0.6677, 0.5429], ["Ga", 0.8337, 0.0007, 0.5424], ["Ga", 0.6667, 0.1669, 0.5425], ["Ga", 0.8328, 0.5004, 0.5417], ["Ga", 0.0003, 0.8344, 0.5427], ["Ga", 0.0003, 0.3333, 0.5418], ["N", 0.0, 0.5, 0.5285], ["N", 0.1667, 0.8333, 0.5285], ["N", 0.0, 0.0, 0.5285], ["N", 0.1667, 0.3333, 0.5285], ["N", 0.3333, 0.6667, 0.5285], ["N", 0.3333, 0.1667, 0.5285], ["N", 0.5, 0.5, 0.5285], ["N", 0.6667, 0.8333, 0.5285], ["N", 0.5, 0.0, 0.5285], ["N", 0.6667, 0.3333, 0.5285], ["N", 0.8333, 0.6667, 0.5285], ["N", 0.8333, 0.1667, 0.5285], ["Ga", 0.0, 0.5, 0.4868], ["Ga", 0.1667, 0.8333, 0.4868], ["Ga", 0.0, 0.0, 0.4868], ["Ga", 0.1667, 0.3333, 0.4868], ["Ga", 0.3333, 0.6667, 0.4868], ["Ga", 0.3333, 0.1667, 0.4868], ["Ga", 0.5, 0.5, 0.4868], ["Ga", 0.6667, 0.8333, 0.4868], ["Ga", 0.5, 0.0, 0.4868], ["Ga", 0.6667, 0.3333, 0.4868], ["Ga", 0.8333, 0.6667, 0.4868], ["Ga", 0.8333, 0.1667, 0.4868], ["N", 0.1667, 0.6667, 0.4732], ["N", 0.3333, 1.0, 0.4732], ["N", 0.1667, 0.1667, 0.4732], ["N", 0.3333, 0.5, 0.4732], ["N", 0.5, 0.8333, 0.4732], ["N", 0.5, 0.3333, 0.4732], ["N", 0.6667, 0.6667, 0.4732], ["N", 0.8333, 1.0, 0.4732], ["N", 0.6667, 0.1667, 0.4732], ["N", 0.8333, 0.5, 0.4732], ["N", 0.0, 0.8333, 0.4732], ["N", 1.0, 0.3333, 0.4732], ["Ga", 0.1667, 0.6667, 0.4315], ["Ga", 0.3333, 1.0, 0.4315], ["Ga", 0.1667, 0.1667, 0.4315], ["Ga", 0.3333, 0.5, 0.4315], ["Ga", 0.5, 0.8333, 0.4315], ["Ga", 0.5, 0.3333, 0.4315], ["Ga", 0.6667, 0.6667, 0.4315], ["Ga", 0.8333, 1.0, 0.4315], ["Ga", 0.6667, 0.1667, 0.4315], ["Ga", 0.8333, 0.5, 0.4315], ["Ga", 0.0, 0.8333, 0.4315], ["Ga", 1.0, 0.3333, 0.4315], ["N", 0.0, 0.5, 0.4179], ["N", 0.1667, 0.8333, 0.4179], ["N", 0.0, 0.0, 0.4179], ["N", 0.1667, 0.3333, 0.4179], ["N", 0.3333, 0.6667, 0.4179], ["N", 0.3333, 0.1667, 0.4179], ["N", 0.5, 0.5, 0.4179], ["N", 0.6667, 0.8333, 0.4179], ["N", 0.5, 0.0, 0.4179], ["N", 0.6667, 0.3333, 0.4179], ["N", 0.8333, 0.6667, 0.4179], ["N", 0.8333, 0.1667, 0.4179], ["Ga", 0.0, 0.5, 0.3762], ["Ga", 0.1667, 0.8333, 0.3762], ["Ga", 0.0, 0.0, 0.3762], ["Ga", 0.1667, 0.3333, 0.3762], ["Ga", 0.3333, 0.6667, 0.3762], ["Ga", 0.3333, 0.1667, 0.3762], ["Ga", 0.5, 0.5, 0.3762], ["Ga", 0.6667, 0.8333, 0.3762], ["Ga", 0.5, 0.0, 0.3762], ["Ga", 0.6667, 0.3333, 0.3762], ["Ga", 0.8333, 0.6667, 0.3762], ["Ga", 0.8333, 0.1667, 0.3762], ["N", 0.1667, 0.6667, 0.3626], ["N", 0.3333, 1.0, 0.3626], ["N", 0.1667, 0.1667, 0.3626], ["N", 0.3333, 0.5, 0.3626], ["N", 0.5, 0.8333, 0.3626], ["N", 0.5, 0.3333, 0.3626], ["N", 0.6667, 0.6667, 0.3626], ["N", 0.8333, 1.0, 0.3626], ["N", 0.6667, 0.1667, 0.3626], ["N", 0.8333, 0.5, 0.3626], ["N", 0.0, 0.8333, 0.3626], ["N", 1.0, 0.3333, 0.3626], ["H", 0.3333, 1.0, 0.3409], ["H", 0.1667, 0.1667, 0.3409], ["H", 0.3333, 0.5, 0.3409], ["H", 0.5, 0.8333, 0.3409], ["H", 0.6667, 0.6667, 0.3409], ["H", 0.6667, 0.1667, 0.3409], ["H", 0.8333, 0.5, 0.3409], ["H", 0.0, 0.8333, 0.3409], ["H", 1.0, 0.3333, 0.3409], ["Ga", 0.9993, 0.4958, 0.9988], ["Ga", 0.1644, 0.8314, 0.0006], ["Ga", 0.9967, 0.9988, 0.0009], ["Ga", 0.1665, 0.3359, 0.0038], ["Ga", 0.3288, 0.6664, 0.0057], ["Ga", 0.3291, 0.1702, 0.9987], ["Ga", 0.4948, 0.5014, 0.9999], ["Ga", 0.6614, 0.83, 0.0001], ["Ga", 0.4977, 0.9986, 0.9958], ["Ga", 0.664, 0.3332, 0.0009], ["Ga", 0.8288, 0.6629, 0.0024], ["Ga", 0.8334, 0.1644, 0.0004], ["N", 0.1586, 0.6637, 0.0147], ["N", 0.3335, 0.0031, 0.0114], ["N", 0.1627, 0.1649, 0.0143], ["N", 0.3328, 0.5007, 0.0164], ["N", 0.4988, 0.838, 0.0142], ["N", 0.4971, 0.3348, 0.0134], ["N", 0.6621, 0.6642, 0.0141], ["N", 0.828, 0.9957, 0.0135], ["N", 0.6642, 0.1641, 0.0119], ["N", 0.8332, 0.4969, 0.0135], ["N", 0.9975, 0.8321, 0.0147], ["N", 0.9963, 0.331, 0.015], ["Ga", 0.1641, 0.6659, 0.0559], ["Ga", 0.3344, 0.0009, 0.054], ["Ga", 0.1664, 0.1658, 0.0556], ["Ga", 0.334, 0.4998, 0.0568], ["Ga", 0.5013, 0.8359, 0.0554], ["Ga", 0.4993, 0.3337, 0.055], ["Ga", 0.6656, 0.6663, 0.0554], ["Ga", 0.8327, 0.9993, 0.0552], ["Ga", 0.6659, 0.1655, 0.0544], ["Ga", 0.834, 0.4994, 0.0552], ["Ga", 0.0001, 0.8334, 0.0556], ["Ga", 0.9992, 0.3334, 0.0558], ["N", 0.0, 0.5, 0.0689], ["N", 0.1667, 0.8333, 0.0689], ["N", 0.0, 0.0, 0.0689], ["N", 0.1667, 0.3333, 0.0689], ["N", 0.3333, 0.6667, 0.0689], ["N", 0.3333, 0.1667, 0.0689], ["N", 0.5, 0.5, 0.0689], ["N", 0.6667, 0.8333, 0.0689], ["N", 0.5, 0.0, 0.0689], ["N", 0.6667, 0.3333, 0.0689], ["N", 0.8333, 0.6667, 0.0689], ["N", 0.8333, 0.1667, 0.0689], ["Ga", 0.0, 0.5, 0.1106], ["Ga", 0.1667, 0.8333, 0.1106], ["Ga", 0.0, 0.0, 0.1106], ["Ga", 0.1667, 0.3333, 0.1106], ["Ga", 0.3333, 0.6667, 0.1106], ["Ga", 0.3333, 0.1667, 0.1106], ["Ga", 0.5, 0.5, 0.1106], ["Ga", 0.6667, 0.8333, 0.1106], ["Ga", 0.5, 0.0, 0.1106], ["Ga", 0.6667, 0.3333, 0.1106], ["Ga", 0.8333, 0.6667, 0.1106], ["Ga", 0.8333, 0.1667, 0.1106], ["N", 0.1667, 0.6667, 0.1242], ["N", 0.3333, 1.0, 0.1242], ["N", 0.1667, 0.1667, 0.1242], ["N", 0.3333, 0.5, 0.1242], ["N", 0.5, 0.8333, 0.1242], ["N", 0.5, 0.3333, 0.1242], ["N", 0.6667, 0.6667, 0.1242], ["N", 0.8333, 1.0, 0.1242], ["N", 0.6667, 0.1667, 0.1242], ["N", 0.8333, 0.5, 0.1242], ["N", 0.0, 0.8333, 0.1242], ["N", 1.0, 0.3333, 0.1242], ["Ga", 0.1667, 0.6667, 0.1659], ["Ga", 0.3333, 1.0, 0.1659], ["Ga", 0.1667, 0.1667, 0.1659], ["Ga", 0.3333, 0.5, 0.1659], ["Ga", 0.5, 0.8333, 0.1659], ["Ga", 0.5, 0.3333, 0.1659], ["Ga", 0.6667, 0.6667, 0.1659], ["Ga", 0.8333, 1.0, 0.1659], ["Ga", 0.6667, 0.1667, 0.1659], ["Ga", 0.8333, 0.5, 0.1659], ["Ga", 0.0, 0.8333, 0.1659], ["Ga", 1.0, 0.3333, 0.1659], ["N", 0.0, 0.5, 0.1795], ["N", 0.1667, 0.8333, 0.1795], ["N", 0.0, 0.0, 0.1795], ["N", 0.1667, 0.3333, 0.1795], ["N", 0.3333, 0.6667, 0.1795], ["N", 0.3333, 0.1667, 0.1795], ["N", 0.5, 0.5, 0.1795], ["N", 0.6667, 0.8333, 0.1795], ["N", 0.5, 0.0, 0.1795], ["N", 0.6667, 0.3333, 0.1795], ["N", 0.8333, 0.6667, 0.1795], ["N", 0.8333, 0.1667, 0.1795], ["Ga", 0.0, 0.5, 0.2212], ["Ga", 0.1667, 0.8333, 0.2212], ["Ga", 0.0, 0.0, 0.2212], ["Ga", 0.1667, 0.3333, 0.2212], ["Ga", 0.3333, 0.6667, 0.2212], ["Ga", 0.3333, 0.1667, 0.2212], ["Ga", 0.5, 0.5, 0.2212], ["Ga", 0.6667, 0.8333, 0.2212], ["Ga", 0.5, 0.0, 0.2212], ["Ga", 0.6667, 0.3333, 0.2212], ["Ga", 0.8333, 0.6667, 0.2212], ["Ga", 0.8333, 0.1667, 0.2212], ["N", 0.1667, 0.6667, 0.2348], ["N", 0.3333, 1.0, 0.2348], ["N", 0.1667, 0.1667, 0.2348], ["N", 0.3333, 0.5, 0.2348], ["N", 0.5, 0.8333, 0.2348], ["N", 0.5, 0.3333, 0.2348], ["N", 0.6667, 0.6667, 0.2348], ["N", 0.8333, 1.0, 0.2348], ["N", 0.6667, 0.1667, 0.2348], ["N", 0.8333, 0.5, 0.2348], ["N", 0.0, 0.8333, 0.2348], ["N", 1.0, 0.3333, 0.2348], ["H", 0.3333, 1.0, 0.2566], ["H", 0.1667, 0.1667, 0.2566], ["H", 0.3333, 0.5, 0.2566], ["H", 0.5, 0.8333, 0.2566], ["H", 0.6667, 0.6667, 0.2566], ["H", 0.6667, 0.1667, 0.2566], ["H", 0.8333, 0.5, 0.2566], ["H", 0.0, 0.8333, 0.2566], ["H", 1.0, 0.3333, 0.2566], ["O", 0.8294, 0.6664, 0.9632], ["O", 0.518, 0.7135, 0.8773], ["O", 0.8736, 0.6639, 0.6361], ["O", 0.8014, 0.8485, 0.6874], ["Ti", 0.5134, 0.985, 0.9177], ["O", 0.7144, 0.0736, 0.8599], ["O", 0.1532, 0.8703, 0.8697], ["O", 0.8342, 0.8712, 0.8761], ["Ta", 0.6388, 0.3545, 0.9237], ["Ta", 0.012, 0.3547, 0.6582], ["Ti", 0.9681, 0.8, 0.8675], ["O", 0.3416, 0.6933, 0.7198], ["O", 0.637, 0.5068, 0.685], ["Ta", 0.308, 0.9474, 0.8434], ["Ta", 0.8294, 0.9902, 0.6618], ["O", 0.9771, 0.8741, 0.8319], ["O", 0.3682, 0.7429, 0.7776], ["O", 0.1183, 0.5853, 0.8927], ["O", 0.7418, 0.0818, 0.6852], ["O", 0.9808, 0.4152, 0.8449], ["O", 0.5628, 0.2325, 0.6849], ["O", 0.318, 0.6671, 0.967], ["O", 0.9062, 0.6105, 0.8593], ["O", 0.4366, 0.0096, 0.8806], ["Ta", 0.3098, 0.3264, 0.7714], ["O", 0.037, 0.1843, 0.8309], ["O", 0.1834, 0.4537, 0.6947], ["O", 0.4575, 0.5142, 0.9611], ["O", 0.8118, 0.49, 0.9099], ["O", 0.62, 0.1924, 0.9083], ["O", 0.6522, 0.3415, 0.9619], ["O", 0.7337, 0.3478, 0.8574], ["Ta", 0.7514, 0.2068, 0.7702], ["O", 0.1576, 0.8084, 0.6381], ["O", 0.5039, 0.4888, 0.6362], ["O", 0.5837, 0.6707, 0.7213], ["O", 0.9214, 0.317, 0.9055], ["O", 0.1778, 0.3607, 0.965], ["O", 0.9721, 0.0051, 0.6378], ["Ta", 0.7148, 0.8957, 0.7907], ["O", 0.9987, 0.4539, 0.9602], ["O", 0.3508, 0.3073, 0.6852], ["Ta", 0.0075, 0.3095, 0.9408], ["Ta", 0.0783, 0.0515, 0.8143], ["O", 0.9226, 0.2735, 0.7584], ["O", 0.3211, 0.7683, 0.8536], ["O", 0.3827, 0.7792, 0.9155], ["O", 0.625, 0.1468, 0.7386], ["O", 0.1579, 0.5157, 0.8016], ["O", 0.7539, 0.3434, 0.7947], ["O", 0.3643, 0.1963, 0.6362], ["O", 0.9984, 0.4991, 0.6346], ["O", 0.2778, 0.3685, 0.8085], ["O", 0.5016, 0.9991, 0.9562], ["Ta", 0.3137, 0.3466, 0.9362], ["O", 0.8731, 0.1652, 0.9616], ["O", 0.9816, 0.4817, 0.6853], ["O", 0.3433, 0.7038, 0.6381], ["Ta", 0.136, 0.387, 0.8298], ["O", 0.1941, 0.2518, 0.7367], ["Ta", 0.3215, 0.6522, 0.8811], ["Ti", 0.6526, 0.5519, 0.7748], ["O", 0.9919, 0.9758, 0.9619], ["O", 0.6619, 0.8458, 0.8289], ["O", 0.7192, 0.5562, 0.811], ["O", 0.2467, 0.4723, 0.861], ["O", 0.661, 0.3513, 0.6352], ["O", 0.6861, 0.8906, 0.6366], ["Ta", 0.5123, 0.3449, 0.656], ["O", 0.619, 0.7956, 0.9618], ["O", 0.1935, 0.1278, 0.7819], ["O", 0.494, 0.0927, 0.8309], ["O", 0.9032, 0.9628, 0.7882], ["O", 0.1366, 0.2602, 0.9186], ["Ta", 0.4685, 0.7015, 0.7468], ["O", 0.1396, 0.8173, 0.9617], ["O", 0.6246, 0.8902, 0.7549], ["O", 0.9226, 0.6907, 0.6926], ["Ta", 0.9988, 0.6515, 0.6604], ["O", 0.1134, 0.6458, 0.7475], ["Ti", 0.34, 0.8439, 0.6556], ["O", 0.3526, 0.5045, 0.7571], ["Ta", 0.1922, 0.2918, 0.699], ["O", 0.9891, 0.6085, 0.8032], ["O", 0.2332, 0.848, 0.8082], ["O", 0.4603, 0.9903, 0.6355], ["Ta", 0.9838, 0.8167, 0.9465], ["O", 0.3203, 0.2172, 0.9611], ["Ta", 0.5934, 0.0983, 0.6991], ["Ti", 0.1557, 0.6072, 0.711], ["O", 0.6457, 0.9471, 0.9083], ["O", 0.7214, 0.0702, 0.7971], ["Ta", 0.1808, 0.6833, 0.7855], ["O", 0.1794, 0.736, 0.6852], ["O", 0.8681, 0.2021, 0.6378], ["O", 0.3466, 0.5291, 0.9161], ["O", 0.0139, 0.1873, 0.6809], ["Ta", 0.6827, 0.888, 0.8692], ["Ta", 0.7403, 0.6621, 0.7051], ["Ta", 0.9353, 0.4653, 0.8827], ["O", 0.1612, 0.3779, 0.6371], ["Ta", 0.833, 0.487, 0.8232], ["O", 0.6075, 0.6857, 0.7805], ["Ta", 0.4505, 0.6842, 0.9428], ["Ti", 0.6082, 0.1517, 0.8613], ["O", 0.967, 0.7979, 0.9082], ["O", 0.4773, 0.3627, 0.9146], ["O", 0.2375, 0.0738, 0.835], ["O", 0.4388, 0.9311, 0.6911], ["O", 0.764, 0.6064, 0.7439], ["O", 0.4973, 0.373, 0.7711]]}, "structure_after_r2scan": {"lattice_angstrom": [[9.567, 5.524, 0.0], [-9.567, 5.524, 0.0], [0.0, 0.0, 46.963]], "sites_fractional": [["Ga", 0.0008, 0.4998, 0.5945], ["Ga", 0.1662, 0.8312, 0.5991], ["Ga", 1.0, 0.0015, 0.598], ["Ga", 0.1695, 0.337, 0.5968], ["Ga", 0.3362, 0.6681, 0.5989], ["Ga", 0.3363, 0.168, 0.5972], ["Ga", 0.501, 0.4987, 0.5975], ["Ga", 0.6688, 0.838, 0.5977], ["Ga", 0.4971, 0.998, 0.5986], ["Ga", 0.6668, 0.3346, 0.5966], ["Ga", 0.8369, 0.6652, 0.5984], ["Ga", 0.8363, 0.1685, 0.5971], ["N", 0.1696, 0.6682, 0.584], ["N", 0.3303, 0.9974, 0.5843], ["N", 0.1678, 0.1685, 0.5847], ["N", 0.3362, 0.5034, 0.5841], ["N", 0.5011, 0.8338, 0.5841], ["N", 0.5009, 0.3337, 0.5822], ["N", 0.6708, 0.6696, 0.5855], ["N", 0.8353, 0.0028, 0.5833], ["N", 0.6663, 0.1646, 0.585], ["N", 0.8341, 0.4998, 0.5828], ["N", 0.0025, 0.835, 0.5849], ["N", 0.0013, 0.3333, 0.5827], ["Ga", 0.1681, 0.6678, 0.5424], ["Ga", 0.3327, 0.9994, 0.5427], ["Ga", 0.1669, 0.1669, 0.5427], ["Ga", 0.334, 0.501, 0.5425], ["Ga", 0.5, 0.8334, 0.5427], ["Ga", 0.5, 0.3334, 0.5417], ["Ga", 0.6675, 0.6672, 0.543], ["Ga", 0.8336, 0.0004, 0.5422], ["Ga", 0.6663, 0.166, 0.5428], ["Ga", 0.8329, 0.5001, 0.5418], ["Ga", 0.0008, 0.8337, 0.5429], ["Ga", 0.0001, 0.3329, 0.5416], ["N", 0.0, 0.5, 0.5285], ["N", 0.1667, 0.8333, 0.5285], ["N", 0.0, 0.0, 0.5285], ["N", 0.1667, 0.3333, 0.5285], ["N", 0.3333, 0.6667, 0.5285], ["N", 0.3333, 0.1667, 0.5285], ["N", 0.5, 0.5, 0.5285], ["N", 0.6667, 0.8333, 0.5285], ["N", 0.5, 0.0, 0.5285], ["N", 0.6667, 0.3333, 0.5285], ["N", 0.8333, 0.6667, 0.5285], ["N", 0.8333, 0.1667, 0.5285], ["Ga", 0.0, 0.5, 0.4868], ["Ga", 0.1667, 0.8333, 0.4868], ["Ga", 0.0, 0.0, 0.4868], ["Ga", 0.1667, 0.3333, 0.4868], ["Ga", 0.3333, 0.6667, 0.4868], ["Ga", 0.3333, 0.1667, 0.4868], ["Ga", 0.5, 0.5, 0.4868], ["Ga", 0.6667, 0.8333, 0.4868], ["Ga", 0.5, 0.0, 0.4868], ["Ga", 0.6667, 0.3333, 0.4868], ["Ga", 0.8333, 0.6667, 0.4868], ["Ga", 0.8333, 0.1667, 0.4868], ["N", 0.1667, 0.6667, 0.4732], ["N", 0.3333, 1.0, 0.4732], ["N", 0.1667, 0.1667, 0.4732], ["N", 0.3333, 0.5, 0.4732], ["N", 0.5, 0.8333, 0.4732], ["N", 0.5, 0.3333, 0.4732], ["N", 0.6667, 0.6667, 0.4732], ["N", 0.8333, 1.0, 0.4732], ["N", 0.6667, 0.1667, 0.4732], ["N", 0.8333, 0.5, 0.4732], ["N", 0.0, 0.8333, 0.4732], ["N", 1.0, 0.3333, 0.4732], ["Ga", 0.1667, 0.6667, 0.4315], ["Ga", 0.3333, 1.0, 0.4315], ["Ga", 0.1667, 0.1667, 0.4315], ["Ga", 0.3333, 0.5, 0.4315], ["Ga", 0.5, 0.8333, 0.4315], ["Ga", 0.5, 0.3333, 0.4315], ["Ga", 0.6667, 0.6667, 0.4315], ["Ga", 0.8333, 1.0, 0.4315], ["Ga", 0.6667, 0.1667, 0.4315], ["Ga", 0.8333, 0.5, 0.4315], ["Ga", 0.0, 0.8333, 0.4315], ["Ga", 1.0, 0.3333, 0.4315], ["N", 0.0, 0.5, 0.4179], ["N", 0.1667, 0.8333, 0.4179], ["N", 0.0, 0.0, 0.4179], ["N", 0.1667, 0.3333, 0.4179], ["N", 0.3333, 0.6667, 0.4179], ["N", 0.3333, 0.1667, 0.4179], ["N", 0.5, 0.5, 0.4179], ["N", 0.6667, 0.8333, 0.4179], ["N", 0.5, 0.0, 0.4179], ["N", 0.6667, 0.3333, 0.4179], ["N", 0.8333, 0.6667, 0.4179], ["N", 0.8333, 0.1667, 0.4179], ["Ga", 0.0, 0.5, 0.3762], ["Ga", 0.1667, 0.8333, 0.3762], ["Ga", 0.0, 0.0, 0.3762], ["Ga", 0.1667, 0.3333, 0.3762], ["Ga", 0.3333, 0.6667, 0.3762], ["Ga", 0.3333, 0.1667, 0.3762], ["Ga", 0.5, 0.5, 0.3762], ["Ga", 0.6667, 0.8333, 0.3762], ["Ga", 0.5, 0.0, 0.3762], ["Ga", 0.6667, 0.3333, 0.3762], ["Ga", 0.8333, 0.6667, 0.3762], ["Ga", 0.8333, 0.1667, 0.3762], ["N", 0.1667, 0.6667, 0.3626], ["N", 0.3333, 1.0, 0.3626], ["N", 0.1667, 0.1667, 0.3626], ["N", 0.3333, 0.5, 0.3626], ["N", 0.5, 0.8333, 0.3626], ["N", 0.5, 0.3333, 0.3626], ["N", 0.6667, 0.6667, 0.3626], ["N", 0.8333, 1.0, 0.3626], ["N", 0.6667, 0.1667, 0.3626], ["N", 0.8333, 0.5, 0.3626], ["N", 0.0, 0.8333, 0.3626], ["N", 1.0, 0.3333, 0.3626], ["H", 0.3333, 1.0, 0.3409], ["H", 0.1667, 0.1667, 0.3409], ["H", 0.3333, 0.5, 0.3409], ["H", 0.5, 0.8333, 0.3409], ["H", 0.6667, 0.6667, 0.3409], ["H", 0.6667, 0.1667, 0.3409], ["H", 0.8333, 0.5, 0.3409], ["H", 0.0, 0.8333, 0.3409], ["H", 1.0, 0.3333, 0.3409], ["Ga", 0.0, 0.495, 0.9984], ["Ga", 0.1656, 0.8311, 0.0001], ["Ga", 0.9977, 0.9986, 0.0002], ["Ga", 0.1681, 0.3358, 0.0032], ["Ga", 0.3296, 0.6662, 0.0046], ["Ga", 0.3303, 0.1692, 0.998], ["Ga", 0.4957, 0.5005, 0.9999], ["Ga", 0.6624, 0.8295, 0.9994], ["Ga", 0.5, 0.9982, 0.9949], ["Ga", 0.6652, 0.3323, 0.0003], ["Ga", 0.8297, 0.6621, 0.0017], ["Ga", 0.8349, 0.164, 1.0], ["N", 0.1601, 0.6635, 0.0142], ["N", 0.3354, 0.0024, 0.0108], ["N", 0.1641, 0.1646, 0.0138], ["N", 0.334, 0.5011, 0.0159], ["N", 0.4997, 0.8371, 0.0136], ["N", 0.4982, 0.3341, 0.0129], ["N", 0.6634, 0.664, 0.0136], ["N", 0.8292, 0.995, 0.0132], ["N", 0.6653, 0.1633, 0.0116], ["N", 0.8342, 0.4964, 0.0132], ["N", 0.9986, 0.8317, 0.0142], ["N", 0.998, 0.3308, 0.0147], ["Ga", 0.1644, 0.6659, 0.0556], ["Ga", 0.3347, 0.0008, 0.0538], ["Ga", 0.1665, 0.1658, 0.0553], ["Ga", 0.334, 0.5, 0.0566], ["Ga", 0.5012, 0.8357, 0.055], ["Ga", 0.4994, 0.3336, 0.0548], ["Ga", 0.6659, 0.6664, 0.0552], ["Ga", 0.8328, 0.9991, 0.055], ["Ga", 0.6659, 0.1652, 0.0542], ["Ga", 0.8341, 0.4994, 0.055], ["Ga", 0.0001, 0.8334, 0.0554], ["Ga", 0.9994, 0.3333, 0.0556], ["N", 0.0, 0.5, 0.0689], ["N", 0.1667, 0.8333, 0.0689], ["N", 0.0, 0.0, 0.0689], ["N", 0.1667, 0.3333, 0.0689], ["N", 0.3333, 0.6667, 0.0689], ["N", 0.3333, 0.1667, 0.0689], ["N", 0.5, 0.5, 0.0689], ["N", 0.6667, 0.8333, 0.0689], ["N", 0.5, 0.0, 0.0689], ["N", 0.6667, 0.3333, 0.0689], ["N", 0.8333, 0.6667, 0.0689], ["N", 0.8333, 0.1667, 0.0689], ["Ga", 0.0, 0.5, 0.1106], ["Ga", 0.1667, 0.8333, 0.1106], ["Ga", 0.0, 0.0, 0.1106], ["Ga", 0.1667, 0.3333, 0.1106], ["Ga", 0.3333, 0.6667, 0.1106], ["Ga", 0.3333, 0.1667, 0.1106], ["Ga", 0.5, 0.5, 0.1106], ["Ga", 0.6667, 0.8333, 0.1106], ["Ga", 0.5, 0.0, 0.1106], ["Ga", 0.6667, 0.3333, 0.1106], ["Ga", 0.8333, 0.6667, 0.1106], ["Ga", 0.8333, 0.1667, 0.1106], ["N", 0.1667, 0.6667, 0.1242], ["N", 0.3333, 1.0, 0.1242], ["N", 0.1667, 0.1667, 0.1242], ["N", 0.3333, 0.5, 0.1242], ["N", 0.5, 0.8333, 0.1242], ["N", 0.5, 0.3333, 0.1242], ["N", 0.6667, 0.6667, 0.1242], ["N", 0.8333, 1.0, 0.1242], ["N", 0.6667, 0.1667, 0.1242], ["N", 0.8333, 0.5, 0.1242], ["N", 0.0, 0.8333, 0.1242], ["N", 1.0, 0.3333, 0.1242], ["Ga", 0.1667, 0.6667, 0.1659], ["Ga", 0.3333, 1.0, 0.1659], ["Ga", 0.1667, 0.1667, 0.1659], ["Ga", 0.3333, 0.5, 0.1659], ["Ga", 0.5, 0.8333, 0.1659], ["Ga", 0.5, 0.3333, 0.1659], ["Ga", 0.6667, 0.6667, 0.1659], ["Ga", 0.8333, 1.0, 0.1659], ["Ga", 0.6667, 0.1667, 0.1659], ["Ga", 0.8333, 0.5, 0.1659], ["Ga", 0.0, 0.8333, 0.1659], ["Ga", 1.0, 0.3333, 0.1659], ["N", 0.0, 0.5, 0.1795], ["N", 0.1667, 0.8333, 0.1795], ["N", 0.0, 0.0, 0.1795], ["N", 0.1667, 0.3333, 0.1795], ["N", 0.3333, 0.6667, 0.1795], ["N", 0.3333, 0.1667, 0.1795], ["N", 0.5, 0.5, 0.1795], ["N", 0.6667, 0.8333, 0.1795], ["N", 0.5, 0.0, 0.1795], ["N", 0.6667, 0.3333, 0.1795], ["N", 0.8333, 0.6667, 0.1795], ["N", 0.8333, 0.1667, 0.1795], ["Ga", 0.0, 0.5, 0.2212], ["Ga", 0.1667, 0.8333, 0.2212], ["Ga", 0.0, 0.0, 0.2212], ["Ga", 0.1667, 0.3333, 0.2212], ["Ga", 0.3333, 0.6667, 0.2212], ["Ga", 0.3333, 0.1667, 0.2212], ["Ga", 0.5, 0.5, 0.2212], ["Ga", 0.6667, 0.8333, 0.2212], ["Ga", 0.5, 0.0, 0.2212], ["Ga", 0.6667, 0.3333, 0.2212], ["Ga", 0.8333, 0.6667, 0.2212], ["Ga", 0.8333, 0.1667, 0.2212], ["N", 0.1667, 0.6667, 0.2348], ["N", 0.3333, 1.0, 0.2348], ["N", 0.1667, 0.1667, 0.2348], ["N", 0.3333, 0.5, 0.2348], ["N", 0.5, 0.8333, 0.2348], ["N", 0.5, 0.3333, 0.2348], ["N", 0.6667, 0.6667, 0.2348], ["N", 0.8333, 1.0, 0.2348], ["N", 0.6667, 0.1667, 0.2348], ["N", 0.8333, 0.5, 0.2348], ["N", 0.0, 0.8333, 0.2348], ["N", 1.0, 0.3333, 0.2348], ["H", 0.3333, 1.0, 0.2566], ["H", 0.1667, 0.1667, 0.2566], ["H", 0.3333, 0.5, 0.2566], ["H", 0.5, 0.8333, 0.2566], ["H", 0.6667, 0.6667, 0.2566], ["H", 0.6667, 0.1667, 0.2566], ["H", 0.8333, 0.5, 0.2566], ["H", 0.0, 0.8333, 0.2566], ["H", 1.0, 0.3333, 0.2566], ["O", 0.8319, 0.6643, 0.9623], ["O", 0.532, 0.7232, 0.8704], ["O", 0.8773, 0.6518, 0.6361], ["O", 0.8101, 0.8421, 0.6858], ["Ti", 0.5241, 0.9817, 0.9162], ["O", 0.7321, 0.0888, 0.8582], ["O", 0.1613, 0.8659, 0.8685], ["O", 0.843, 0.8722, 0.8722], ["Ta", 0.6438, 0.3506, 0.923], ["Ta", 0.0126, 0.3452, 0.6579], ["Ti", 0.9777, 0.7945, 0.8669], ["O", 0.3166, 0.6291, 0.7254], ["O", 0.6308, 0.4989, 0.6836], ["Ta", 0.3177, 0.9389, 0.8418], ["Ta", 0.8333, 0.9835, 0.6609], ["O", 0.9857, 0.8619, 0.8302], ["O", 0.3601, 0.6947, 0.7805], ["O", 0.1311, 0.5783, 0.8912], ["O", 0.7383, 0.0722, 0.6833], ["O", 0.9895, 0.3954, 0.847], ["O", 0.5483, 0.2079, 0.6832], ["O", 0.3193, 0.6646, 0.9656], ["O", 0.916, 0.6051, 0.8583], ["O", 0.4453, 0.9991, 0.8788], ["Ta", 0.3253, 0.2973, 0.7722], ["O", 0.0407, 0.1652, 0.8279], ["O", 0.174, 0.4369, 0.6903], ["O", 0.4605, 0.5111, 0.9606], ["O", 0.8131, 0.4844, 0.9079], ["O", 0.6213, 0.1888, 0.9062], ["O", 0.6574, 0.3347, 0.9612], ["O", 0.7376, 0.3477, 0.8542], ["Ta", 0.8125, 0.2582, 0.7596], ["O", 0.16, 0.7961, 0.6399], ["O", 0.4951, 0.4733, 0.6356], ["O", 0.5938, 0.6895, 0.7185], ["O", 0.9229, 0.3148, 0.906], ["O", 0.183, 0.3598, 0.9643], ["O", 0.9745, 0.9981, 0.6366], ["Ta", 0.7408, 0.9129, 0.7857], ["O", 0.0025, 0.4539, 0.9599], ["O", 0.3424, 0.2922, 0.6852], ["Ta", 0.0111, 0.309, 0.9408], ["Ta", 0.0845, 0.0335, 0.8115], ["O", 0.9702, 0.3677, 0.7398], ["O", 0.3198, 0.7571, 0.8515], ["O", 0.4004, 0.776, 0.9129], ["O", 0.6554, 0.1637, 0.7357], ["O", 0.1306, 0.4744, 0.7982], ["O", 0.7898, 0.3495, 0.7916], ["O", 0.3611, 0.1837, 0.6355], ["O", 0.0019, 0.4898, 0.6343], ["O", 0.2814, 0.3499, 0.8062], ["O", 0.5084, 0.9934, 0.9548], ["Ta", 0.3193, 0.3438, 0.9356], ["O", 0.8754, 0.1639, 0.9612], ["O", 0.9659, 0.462, 0.6845], ["O", 0.3417, 0.6883, 0.6383], ["Ta", 0.1344, 0.3689, 0.8281], ["O", 0.2069, 0.2747, 0.7391], ["Ta", 0.3335, 0.6448, 0.8784], ["Ti", 0.6263, 0.5319, 0.7717], ["O", 0.9932, 0.9748, 0.9611], ["O", 0.6901, 0.8925, 0.8237], ["O", 0.7097, 0.5405, 0.8078], ["O", 0.2639, 0.4736, 0.8562], ["O", 0.6568, 0.3429, 0.635], ["O", 0.688, 0.8822, 0.6361], ["Ta", 0.506, 0.3315, 0.6557], ["O", 0.6238, 0.7951, 0.9607], ["O", 0.2073, 0.1019, 0.7787], ["O", 0.5029, 0.0844, 0.8294], ["O", 0.9232, 0.9453, 0.7839], ["O", 0.1439, 0.2637, 0.9175], ["Ta", 0.4786, 0.6933, 0.7484], ["O", 0.1417, 0.8173, 0.961], ["O", 0.604, 0.8899, 0.756], ["O", 0.9209, 0.6795, 0.6933], ["Ta", 0.9981, 0.6373, 0.6615], ["O", 0.1226, 0.6598, 0.7491], ["Ti", 0.3389, 0.8238, 0.6576], ["O", 0.4405, 0.503, 0.7602], ["Ta", 0.1884, 0.2819, 0.7], ["O", 0.9984, 0.6077, 0.8054], ["O", 0.2491, 0.8437, 0.8059], ["O", 0.4559, 0.9706, 0.6369], ["Ta", 0.9856, 0.8159, 0.9459], ["O", 0.3225, 0.2113, 0.9601], ["Ta", 0.5899, 0.0826, 0.6984], ["Ti", 0.1336, 0.5706, 0.7148], ["O", 0.6609, 0.9511, 0.9051], ["O", 0.824, 0.1163, 0.7777], ["Ta", 0.1805, 0.6681, 0.7863], ["O", 0.1756, 0.7013, 0.6873], ["O", 0.8699, 0.1903, 0.6371], ["O", 0.3637, 0.5304, 0.9135], ["O", 0.0125, 0.1708, 0.6814], ["Ta", 0.6976, 0.8988, 0.8662], ["Ta", 0.7369, 0.6531, 0.7038], ["Ta", 0.9466, 0.463, 0.8816], ["O", 0.1575, 0.3648, 0.6357], ["Ta", 0.8275, 0.4825, 0.8213], ["O", 0.6465, 0.7123, 0.7775], ["Ta", 0.4546, 0.6798, 0.9424], ["Ti", 0.6154, 0.1526, 0.8601], ["O", 0.971, 0.7973, 0.9074], ["O", 0.4814, 0.3577, 0.9139], ["O", 0.2462, 0.0635, 0.8327], ["O", 0.4384, 0.9064, 0.6938], ["O", 0.7378, 0.5735, 0.7415], ["O", 0.5079, 0.3304, 0.7735]]}, "definitions": "The barrier for holes is the channel's valence edge less the insulator's, and that for electrons is the insulator's conduction edge less the channel's. By our own rule, the glass's valence edge passes over one filled level for every 20 anions, which in oxides usually puts it 0.2 to 0.7 eV under the highest, and with nitrogen can put it further. Its conduction edge passes over up to as many empty levels that are spread over fewer than ten atoms.", "run_times": ["r²SCAN and HSE06 on the channel's crystal (4 atoms): 11 s on 16 vCPUs (Intel Xeon).", "melt, quench and vibrations of the glass with PET-MAD, 6 runs (102 atoms): 1,696 to 1,771 s each on 4 vCPUs (AMD EPYC).", "r²SCAN relaxation of the glass in the DFT code, 6 runs (102 atoms): 335 to 1,285 s each on 16 vCPUs (AMD EPYC, Intel Xeon).", "levels of the glass in the DFT code, once with HSE06 and twice with dielectric-dependent PBE0, 6 runs (102 atoms): 290 to 463 s each on 16 vCPUs (AMD EPYC, Intel Xeon).", "melt and quench of the insulator on the channel with PET-MAD, 10 runs (279 atoms): 1,245 to 2,553 s each on 16 vCPUs (AMD EPYC).", "r²SCAN relaxation of the stack in the DFT code, 10 runs (369 atoms): 307 to 922 s each on 16 vCPUs (AMD EPYC, Intel Xeon)."]}